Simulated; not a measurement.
{"formula": "Ba2CuZnMn2F14", "space_group": "C2/c", "property": "magnetic ground state among collinear orders", "method": {"name": "r²SCAN+U (U = 1.7 eV on Mn)", "program": "dft", "known_error": "On oxides and halides with a U in our tests, it told rightly whether a magnet has a net moment or is an antiferromagnet in 158 of 184, missed measured ordered moments by 0.3 μB on average, and gave an order to 10 of 11 that really have none. Its competing phases and elements may have used any of our builds. Put on one zero, their energies agreed within 0.13 meV per atom in nine of ten, but about one magnetic run in fifty ended in another state."}, "notes": ["The moments are spins alone, and a site's is that within a sphere whose radius is about 0.4 of its atom's shortest bond.", "A label such as F2 counts that element's sites, in the structure's order."], "caution": "Some of these results are doubtful; see the notes after them.", "values": {"magnetic_order": "ferrimagnetic", "kind_of_order_is_decided_in_this_method": false, "net_moment_μB_per_formula_unit": 7.0, "magnetisation_T": 0.31, "site_moments_μB": {"Cu": -0.76, "Mn": 3.26, "F2": -0.05, "F6": 0.05}, "list_of_orders": [{"order": "the ground state's order (spins opposed in all of the Cu–Mn pairs at 3.60 Å, none of the Mn–Mn pairs at 4.72 Å and all of the Cu–Mn pairs at 5.45 Å)", "energy_meV_per_magnetic_atom": -15.8}, {"order": "spins opposed in all of the Cu–Mn pairs at 3.60 Å, none of the Mn–Mn pairs at 4.72 Å and none of the Cu–Mn pairs at 5.45 Å", "energy_meV_per_magnetic_atom": -15.8}, {"order": "spins opposed in all of the Cu–Mn pairs at 3.60 Å, all of the Mn–Mn pairs at 4.72 Å and all of the Cu–Mn pairs at 5.45 Å", "energy_meV_per_magnetic_atom": -15.7}, {"order": "parallel spins", "energy_meV_per_magnetic_atom": 0}]}, "structure": {"cell": {"a": 13.722, "b": 5.266, "c": 14.533, "beta": 93.25}, "sites": [["Ba", "8f", 0.186, 0.439, 0.1256], ["Cu", "4a", 0, 0, 0], ["Zn", "4e", 0, 0.9468, 0.25], ["Mn", "8f", 0.1187, 0.492, 0.3745], ["F", "8f", 0.0039, 0.3959, 0.6625], ["F", "8f", 0.0481, 0.0627, 0.1263], ["F", "8f", 0.0772, 0.2962, 0.4903], ["F", "8f", 0.1123, 0.215, 0.2908], ["F", "8f", 0.137, 0.2243, 0.9551], ["F", "8f", 0.1652, 0.2708, 0.7712], ["F", "8f", 0.2456, 0.4116, 0.4078]], "relaxed_in": "r²SCAN+U (U = 1.7 eV on Mn)", "starting_structure": "a calculated one from the Materials Project"}, "ground_state": {"method": "r²SCAN+U", "program": "dft", "energy_above_hull_meV_per_atom": 23}, "notes_on_the_results": {"notes": ["By their coarse meshes of k-points, the list's energies can be several meV off.", "The magnetic order is undecided, since the lowest states are too close to rank with confidence. One of them has opposed spins and no net moment, and the values are for another. Spins are opposed in all of the Cu–Mn pairs at 3.61 Å and in all at 3.67 Å.", "This is the lowest state found from 20 collinear starts. The list's distances and energies, per Cu or Mn atom, are from rougher runs with fewer k-points, on the structure relaxed from parallel spins. With the two compared states relaxed and with the full k-points, this state lies 17.0 meV per Cu or Mn atom below parallel spins. The gap depends on the order: in r²SCAN+U and on the same k-points, another state, with opposed spins and no net moment, has a gap that is 0.05 eV wider. The list leaves out further states, from −15.6 up.", "The electrons with a U may settle in several states, and this is the lowest that a search found in this cell.", "The crystal has moments on Cu, which has no U, and in our tests on such compounds the gap in r²SCAN+U was typically a third of HSE06's."]}}